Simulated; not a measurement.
{"material": "amorphous SiO₂/largely crystalline HfO₂ with an oxide layer of 50% Al and 50% Ga", "family": "dipole layers between amorphous silica and largely crystalline hafnia", "design": {"dopant": "Ga", "codopant": "Al", "share": 50}, "added_cations_1e14_per_cm2": {"Al": 3.63, "Ga": 3.63}, "method": "Learned potentials made this structure. NEP89 quenched the two films, and PET-MAD relaxed them, and then, with every mass set to 25 u, melted the middle of the stack at 5000 K, held it at 3200 K for 4.5 ps, cooled it to 1400 K in 9 ps and then to 100 K, and relaxed it. r²SCAN at 500 eV (PAW, Γ point, dipole correction) then relaxed it for up to 12 steps, towards 0.12 eV/Å. Atoms tagged 0 stayed where the potentials put them, and those tagged 2 moved as one body. The undoped stacks' and crystalline oxides' values were calculated beforehand in the DFT code, with the same PAW files. A threshold shift is the vacuum step of a blank, which is the same stack with a layer of HfO₂, less this stack's.", "check_against_measurements": "This method missed its check: for six elements, differences between mean shifts were 0.32 V off, where 0.25 was allowed and predicting no change gives 0.44. That supports a large change's direction, and not its size. The other quantities are unchecked. Measured with Al alone, in other stacks: +40 mV for each 10¹⁴/cm² (Suarez-Segovia et al., IEEE Electron Device Letters), and +0.12 V for 0.56 nm of its oxide (Zheng et al., IEEE Transactions on Electron Devices, 2022). No measured shift was compared for Ga.", "limits": "There is no silicon channel, gate metal or fixed charge, and the layer was put at the interface by hand. The potentials have no explicit long-range electrostatics. PET-MAD's energies favour large dipoles more than r²SCAN's do, so it probably exaggerates differences between layers. The slab's free faces can set its gap. The melt's height is fixed by an assumed volume for each oxide, which the added thickness mostly repeats.", "note": "This is one small glass. Its step scatters from glass to glass by 0.6 to 1.2 V, depending on the layer, so only the mean of many is a prediction. A state's shares are as the DFT code divides it among the atoms, and another division would give other shares.", "zero_of_the_shifts": "The blank only adds HfO₂ to HfO₂, which should shift nothing, yet its vacuum step lies 0.26 ± 0.05 V from that of the stack with no layer, for an unknown cause. So the zero of these shifts is unsure by about that much, and those from the blank were mostly more negative than the measured ones.", "threshold_shift_of_all_cells_V": {"mean": 0.173, "standard_error": 0.076, "cells": 128, "mean_from_the_stack_with_no_layer": 0.437}, "r2SCAN": {"vacuum_step_hafnia_less_silica_eV": -2.925, "slab_gap_eV": 3.326, "highest_filled_state_shares": {"O": 0.96, "Si": 0.03, "Hf": 0.0, "Ga": 0.0, "Al": 0.01}, "lowest_empty_state_shares": {"O": 0.41, "Si": 0.0, "Hf": 0.59, "Ga": 0.0, "Al": 0.0}, "threshold_shift_V": 1.28, "largest_force_left_eV_per_angstrom": 0.087, "dopants": {"Al": {"effective_coordination_number": 3.96, "oxygen_bond_angstrom": 1.764, "share_of_its_oxygens_on_Si": 0.43, "share_of_its_oxygens_on_Hf": 0.43}, "Ga": {"effective_coordination_number": 3.83, "oxygen_bond_angstrom": 1.842, "share_of_its_oxygens_on_Si": 0.23, "share_of_its_oxygens_on_Hf": 0.46}}, "Si_O_Si_bridges": 43, "oxygens_on_one_Si": 10, "O_O_bonds": 0}, "structure_from_the_learned_potentials": {"cell_angstrom": [10.5, 10.5, 29.0], "elements": "O O O O O O Si Si Si O O O Si O Si Si Si Si O O O O O Si O O O Si O O Si O O O Si O O O Si O O Si O O O O O Si Si O Si O O O O O Si O O Si O Si O Si Si Si O O Si O O O O Hf Hf O Hf Hf O O Hf O O O Hf O O O O O O O Hf O Hf O O O O O Hf Hf O O O Hf Hf Hf O Hf O Hf O O O Hf O Hf O O O O O Hf O O O O O Hf O O Hf O Hf O O O Hf O O Hf Hf O O Ga O Al O Ga Ga O O O Al Ga O O O Al O O O Al", "tags": "11001100000011010001100001110101101101101100000100001011100001010101011112222112122221212122212121222122211211112112121221211112221211111111221211111111111111111111", "positions_angstrom": [[0.112, 5.497, 12.155], [4.033, 5.468, 11.108], [2.245, 6.961, 6.252], [9.739, 0.756, 5.465], [1.277, 1.536, 11.553], [7.67, 10.166, 10.004], [4.377, 3.445, 7.033], [8.325, 4.834, 6.814], [2.793, 5.748, 7.18], [3.972, 4.904, 6.401], [1.731, 2.239, 9.104], [9.006, 8.667, 5.793], [4.562, 9.084, 11.737], [8.591, 8.381, 11.705], [6.05, 4.673, 9.042], [9.023, 9.678, 10.883], [5.438, 9.182, 6.87], [8.047, 7.608, 6.59], [8.058, 1.578, 7.236], [2.008, 4.083, 10.898], [3.946, 8.001, 10.664], [2.16, 9.079, 8.003], [0.265, 2.458, 7.042], [9.608, 6.411, 8.825], [4.755, 3.789, 8.594], [6.633, 4.077, 10.43], [2.415, 5.74, 13.12], [0.301, 0.918, 12.702], [3.973, 8.956, 6.194], [8.51, 4.018, 12.164], [6.451, 1.424, 7.114], [5.055, 10.367, 10.817], [0.351, 4.814, 14.678], [10.213, 9.863, 7.672], [9.622, 4.66, 11.217], [10.197, 3.396, 10.382], [1.187, 9.284, 5.595], [5.684, 6.235, 9.38], [2.994, 4.653, 12.028], [9.506, 5.06, 7.926], [9.166, 5.881, 10.26], [0.855, 5.868, 13.49], [5.422, 9.258, 8.513], [1.712, 4.614, 7.652], [3.032, 2.526, 6.92], [6.487, 8.022, 6.463], [5.645, 2.652, 6.402], [4.199, 6.592, 9.907], [9.346, 2.083, 6.376], [3.34, 6.514, 8.493], [2.411, 8.58, 6.467], [6.914, 4.845, 7.66], [9.468, 0.337, 11.986], [8.411, 7.38, 8.199], [10.46, 9.418, 10.054], [1.681, 2.937, 15.978], [1.185, 2.762, 10.515], [0.404, 7.352, 8.596], [8.251, 6.157, 5.877], [1.647, 2.975, 7.674], [6.047, 0.08, 6.31], [2.57, 9.911, 14.18], [5.942, 1.275, 8.647], [6.957, 4.477, 12.003], [10.173, 9.781, 6.051], [6.08, 10.386, 9.545], [8.738, 3.546, 5.892], [3.453, 9.402, 12.917], [0.667, 8.96, 8.616], [6.91, 6.031, 12.366], [1.128, 10.306, 13.564], [5.846, 8.591, 12.508], [6.425, 8.349, 16.666], [2.094, 4.404, 22.002], [9.091, 4.398, 22.008], [0.342, 0.263, 21.711], [0.347, 6.988, 23.104], [7.274, 6.261, 19.622], [7.106, 5.042, 18.013], [7.345, 5.514, 21.724], [9.156, 9.365, 17.978], [7.345, 0.264, 21.718], [5.596, 5.844, 23.535], [0.326, 2.985, 21.52], [3.843, 1.735, 23.103], [8.901, 4.914, 19.84], [2.092, 0.595, 23.521], [3.848, 4.517, 17.931], [5.59, 3.032, 23.488], [6.268, 0.455, 15.41], [2.102, 8.288, 23.467], [3.861, 8.237, 21.515], [0.338, 1.736, 23.103], [0.376, 5.045, 17.426], [3.852, 6.99, 23.103], [0.477, 10.426, 17.964], [9.098, 8.285, 23.481], [5.549, 4.808, 19.927], [2.098, 5.848, 23.527], [2.085, 3.035, 23.47], [5.597, 9.65, 21.999], [10.426, 6.488, 16.054], [9.094, 0.59, 23.528], [3.846, 0.264, 21.709], [5.602, 8.286, 23.478], [7.208, 1.067, 19.768], [7.796, 1.505, 16.541], [5.596, 4.399, 22.011], [3.981, 9.706, 17.92], [3.95, 0.749, 19.3], [0.023, 2.804, 18.682], [5.63, 3.53, 18.156], [5.588, 0.59, 23.526], [9.163, 0.07, 19.83], [2.159, 4.751, 19.833], [7.341, 1.736, 23.11], [5.464, 7.226, 19.151], [9.093, 9.649, 22.001], [8.592, 5.971, 16.255], [9.1, 5.842, 23.532], [3.851, 2.986, 21.522], [5.598, 5.677, 15.427], [3.849, 5.512, 21.718], [2.063, 8.966, 17.557], [4.639, 1.648, 17.527], [5.704, 10.026, 19.863], [2.383, 2.023, 19.059], [9.084, 3.033, 23.486], [7.339, 2.983, 21.525], [2.095, 9.654, 21.995], [8.673, 10.093, 16.054], [0.343, 5.511, 21.718], [3.756, 5.977, 19.414], [2.158, 10.136, 19.86], [0.596, 1.067, 19.614], [9.287, 2.827, 16.228], [2.692, 7.27, 18.33], [8.266, 7.811, 18.832], [1.839, 3.727, 18.087], [4.395, 2.974, 15.329], [0.341, 8.235, 21.518], [7.349, 6.99, 23.11], [9.04, 4.186, 17.98], [7.351, 8.234, 21.52], [0.041, 2.119, 13.754], [6.963, 6.722, 15.753], [2.413, 9.064, 15.581], [4.743, 1.307, 15.802], [0.486, 7.215, 14.279], [5.769, 4.037, 14.764], [5.616, 8.83, 18.279], [0.133, 8.075, 17.226], [7.79, 2.51, 18.427], [3.307, 3.355, 12.925], [0.111, 3.118, 15.134], [2.818, 2.684, 14.504], [5.502, 2.118, 19.709], [7.328, 0.066, 18.026], [7.545, 7.975, 14.421], [7.297, 7.685, 12.621], [3.329, 0.801, 14.762], [6.162, 3.588, 13.087], [6.591, 3.066, 16.258], [7.153, 9.392, 15.394]]}, "structure_after_r2SCAN": {"cell_angstrom": [10.5, 10.5, 29.0], "elements": "O O O O O O Si Si Si O O O Si O Si Si Si Si O O O O O Si O O O Si O O Si O O O Si O O O Si O O Si O O O O O Si Si O Si O O O O O Si O O Si O Si O Si Si Si O O Si O O O O Hf Hf O Hf Hf O O Hf O O O Hf O O O O O O O Hf O Hf O O O O O Hf Hf O O O Hf Hf Hf O Hf O Hf O O O Hf O Hf O O O O O Hf O O O O O Hf O O Hf O Hf O O O Hf O O Hf Hf O O Ga O Al O Ga Ga O O O Al Ga O O O Al O O O Al", "tags": "11001100000011010001100001110101101101101100000100001011100001010101011112222112122221212122212121222122211211112112121221211112221211111111221211111111111111111111", "positions_angstrom": [[0.221, 5.567, 12.073], [4.114, 5.376, 10.978], [2.245, 6.961, 6.252], [9.739, 0.756, 5.465], [1.295, 1.497, 11.507], [7.692, 10.192, 9.97], [4.377, 3.445, 7.033], [8.325, 4.834, 6.814], [2.793, 5.748, 7.18], [3.972, 4.904, 6.401], [1.731, 2.239, 9.104], [9.006, 8.667, 5.793], [4.622, 9.082, 11.736], [8.592, 8.352, 11.593], [6.05, 4.673, 9.042], [9.036, 9.681, 10.836], [5.438, 9.182, 6.87], [8.047, 7.608, 6.59], [8.058, 1.578, 7.236], [2.001, 4.08, 10.849], [4.047, 7.953, 10.697], [2.16, 9.079, 8.003], [0.265, 2.458, 7.042], [9.608, 6.411, 8.825], [4.755, 3.789, 8.594], [6.726, 4.062, 10.374], [2.592, 5.679, 13.018], [0.317, 0.905, 12.66], [3.973, 8.956, 6.194], [8.551, 4.168, 12.231], [6.451, 1.424, 7.114], [5.104, 10.359, 10.821], [0.544, 4.855, 14.557], [10.213, 9.863, 7.672], [9.668, 4.703, 11.222], [10.18, 3.378, 10.442], [1.187, 9.284, 5.595], [5.735, 6.25, 9.342], [3.09, 4.578, 11.906], [9.506, 5.06, 7.926], [9.162, 5.888, 10.259], [1.044, 5.901, 13.366], [5.422, 9.258, 8.513], [1.712, 4.614, 7.652], [3.032, 2.526, 6.92], [6.487, 8.022, 6.463], [5.645, 2.652, 6.402], [4.25, 6.584, 9.861], [9.346, 2.083, 6.376], [3.34, 6.514, 8.493], [2.411, 8.58, 6.467], [6.914, 4.845, 7.66], [9.475, 0.291, 11.997], [8.411, 7.38, 8.199], [10.492, 9.445, 10.05], [1.823, 2.922, 15.814], [1.175, 2.75, 10.504], [0.404, 7.352, 8.596], [8.251, 6.157, 5.877], [1.647, 2.975, 7.674], [6.047, 0.08, 6.31], [2.638, 9.927, 14.123], [5.942, 1.275, 8.647], [6.988, 4.519, 11.924], [10.173, 9.781, 6.051], [6.098, 10.387, 9.525], [8.738, 3.546, 5.892], [3.447, 9.38, 12.844], [0.667, 8.96, 8.616], [6.823, 6.071, 12.251], [1.18, 10.369, 13.584], [5.892, 8.664, 12.6], [6.654, 8.385, 16.502], [2.3, 4.42, 21.763], [9.298, 4.414, 21.769], [0.549, 0.279, 21.471], [0.554, 7.004, 22.864], [7.469, 6.294, 19.403], [7.3, 5.102, 17.779], [7.552, 5.529, 21.484], [9.327, 9.402, 17.744], [7.552, 0.28, 21.478], [5.803, 5.86, 23.295], [0.533, 3.0, 21.28], [4.05, 1.751, 22.864], [9.104, 4.963, 19.625], [2.299, 0.611, 23.281], [4.043, 4.531, 17.721], [5.797, 3.048, 23.248], [6.451, 0.472, 15.194], [2.309, 8.304, 23.227], [4.068, 8.253, 21.276], [0.545, 1.752, 22.863], [0.626, 5.076, 17.266], [4.059, 7.006, 22.863], [0.617, 10.51, 17.722], [9.304, 8.301, 23.241], [5.767, 4.808, 19.702], [2.304, 5.864, 23.287], [2.292, 3.05, 23.23], [5.804, 9.665, 21.759], [10.69, 6.543, 15.929], [9.3, 0.606, 23.289], [4.053, 0.28, 21.469], [5.808, 8.302, 23.239], [7.426, 1.126, 19.538], [7.997, 1.536, 16.301], [5.803, 4.415, 21.772], [4.192, 9.709, 17.722], [4.175, 0.771, 19.063], [0.22, 2.831, 18.485], [5.839, 3.553, 17.93], [5.795, 0.605, 23.287], [9.351, 0.069, 19.623], [2.364, 4.746, 19.629], [7.548, 1.752, 22.871], [5.646, 7.235, 18.955], [9.299, 9.665, 21.762], [8.861, 6.008, 16.127], [9.307, 5.858, 23.293], [4.058, 3.001, 21.282], [5.787, 5.7, 15.377], [4.056, 5.528, 21.479], [2.231, 9.012, 17.502], [4.848, 1.655, 17.325], [5.931, 10.037, 19.633], [2.58, 2.015, 18.864], [9.291, 3.049, 23.247], [7.546, 2.998, 21.286], [2.302, 9.67, 21.756], [8.849, 10.114, 15.818], [0.55, 5.526, 21.478], [3.952, 5.972, 19.198], [2.345, 10.097, 19.586], [0.778, 1.097, 19.373], [9.458, 2.911, 16.078], [2.869, 7.278, 18.184], [8.417, 7.861, 18.619], [2.044, 3.717, 17.876], [4.519, 3.009, 15.195], [0.548, 8.251, 21.278], [7.556, 7.006, 22.87], [9.245, 4.248, 17.756], [7.558, 8.25, 21.281], [0.017, 2.147, 13.643], [7.192, 6.717, 15.649], [2.526, 9.092, 15.523], [4.941, 1.33, 15.593], [0.747, 7.263, 14.162], [5.88, 4.095, 14.63], [5.81, 8.833, 18.08], [0.329, 8.091, 17.159], [7.971, 2.582, 18.214], [3.389, 3.24, 12.749], [0.264, 3.169, 14.97], [2.967, 2.647, 14.358], [5.704, 2.134, 19.499], [7.546, 0.155, 17.8], [7.746, 7.93, 14.289], [7.315, 7.687, 12.532], [3.479, 0.797, 14.648], [6.168, 3.601, 12.957], [6.76, 3.069, 16.042], [7.323, 9.4, 15.171]]}, "run_times": ["melt and quench of 2 cells with the learned potential PET-MAD, 64 runs (164 atoms): 2,013 to 5,082 s each on 4 vCPUs (AMD EPYC, Intel Xeon).", "r²SCAN relaxation, 128 runs (164 atoms): 107 to 628 s each on 16 vCPUs (AMD EPYC, Intel Xeon).", "HSE06 single point, 4 runs (164 atoms): 346 to 918 s each on 16 vCPUs (AMD EPYC, Intel Xeon)."]}